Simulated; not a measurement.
{"formula": "NiPd6Cu5", "space_group": "Cmmm", "property": "relaxed structure and formation energy", "method": {"name": "r²SCAN", "program": "dft", "known_error": "On magnetic metals in our tests, it missed measured formation enthalpies by 0.08 eV per atom and volumes by 2% on average. Its competing phases and elements may have used any of our builds. Put on one zero, their energies agreed within 0.13 meV per atom in nine of ten, but about one magnetic run in fifty ended in another state."}, "notes": ["A learned potential took the relaxation's first steps, and DFT finished it. No distortion of lower symmetry was looked for, except any that an order of spins or orbitals brings, so the crystal may be unstable against one.", "The hull is built from a list of measured and predicted phases of these elements, in the same method. Most of those were relaxed by a learned potential and then loosely by DFT, which in a few left the potential's cell as it was.", "In our tests the cohesive energies of 22 transition metals missed by 0.4 eV per atom on average, and a compound carries its elements' errors in proportion.", "The states at the Fermi level are averaged over about 0.1 eV.", "A label such as Pd1 counts that element's sites, in the structure's order.", "The formation energy is relative to ferromagnetic fcc Ni, fcc Pd (ferromagnetic in r²SCAN, unlike the real metal; the moments lower that metal by about 10 meV per Pd atom) and fcc Cu.", "Our list of phases has no other structure of this formula, so none was compared.", "r²SCAN can give a metal moments that are too large, or that the real one lacks, and can choose the wrong order."], "structure": {"cell": {"a": 4.235, "b": 12.669, "c": 5.919}, "sites": [["Ni", "2a", 0, 0, 0], ["Pd", "4l", 0, 0.5, 0.2494], ["Pd", "8n", 0, 0.1654, 0.249], ["Cu", "2d", 0, 0, 0.5], ["Cu", "4i", 0, 0.3324, 0], ["Cu", "4j", 0, 0.3328, 0.5]], "relaxed_in": "r²SCAN", "before_relaxation": {"source": "a calculated one from the Alexandria database", "space_group": "Cmmm", "cell": {"a": 4.28, "b": 12.845, "c": 5.975}, "sites": [["Ni", "2a", 0, 0, 0], ["Pd", "4l", 0, 0.5, 0.248], ["Pd", "8n", 0, 0.1653, 0.2489], ["Cu", "2d", 0, 0, 0.5], ["Cu", "4i", 0, 0.3325, 0], ["Cu", "4j", 0, 0.3322, 0.5]]}}, "values": {"formation_energy_eV_per_atom": -0.101, "energy_above_hull_meV_per_atom": 5, "cohesive_energy_eV_per_atom": 4.16, "band_gap_eV": 0.0, "states_at_fermi_level_per_eV_per_atom": 0.33, "unenhanced_sommerfeld_coefficient_mJ_per_K2_per_mol_of_atoms": 0.79, "density_g_per_cm3": 10.61, "volume_Å3_per_atom": 13.23, "magnetic_order": "ferromagnetic", "kind_of_order_is_decided_in_this_method": true, "net_moment_μB_per_formula_unit": 1.78, "dimensions_of_bonding": 3, "is_polar": false, "nearest_neighbours_Å": {"Ni–Pd": 2.56, "Pd–Cu": 2.57}, "neighbours": {"Ni": "8 Pd (4 at 2.56 and 4 at 2.58 Å) and 6 Cu (2 at 2.96 and 4 at 3.00 Å)", "Pd1": "2 Ni at 2.58 Å, 6 Cu at 2.59 Å and 6 Pd (1 at 2.95, 1 at 2.97 and 4 at 2.98 Å)", "Pd2": "1 Ni at 2.56 Å, 7 Cu (1 at 2.57, 3 at 2.58 and 3 at 2.59 Å) and 6 Pd at 2.95 to 3.01 Å", "Cu1": "8 Pd (4 at 2.57 and 4 at 2.59 Å), 2 Ni at 2.96 Å and 4 Cu at 3.00 Å", "Cu2": "8 Pd (6 at 2.58 and 2 at 2.59 Å), 4 Cu (2 at 2.96 and 2 at 2.97 Å) and 2 Ni at 3.00 Å", "Cu3": "8 Pd at 2.59 Å and 6 Cu (2 at 2.96, 2 at 2.98 and 2 at 3.00 Å)"}, "lowest_mixture_of_other_formulas": [{"formula": "PdCu", "space_group": "Pm-3m", "share_of_atoms": 0.833, "formation_energy_eV_per_atom": -0.124, "structure_is_from": "the Materials Project"}, {"formula": "NiPd3", "space_group": "P4/mmm", "share_of_atoms": 0.111, "formation_energy_eV_per_atom": -0.023, "structure_is_by_analogy": true}, {"formula": "Ni", "share_of_atoms": 0.056}], "energy_above_that_mixture_meV_per_atom": 5}, "notes_on_the_results": {"notes": ["The relaxed crystal is itself among the listed phases, one from Alexandria."]}, "run_times": {"relaxation_and_ground_state": ["The learned potential PET-OMat, first guess at the structure, which DFT may not use (12 atoms): 12 s on 4 vCPUs (AMD EPYC).", "r²SCAN single point, 3 runs (12 atoms): from 16 s (192 k-points, light settings) to 32 s (192 k-points, spin-polarised, light settings) on 4 vCPUs (AMD EPYC), summing to 78 s.", "r²SCAN single point, 9 runs (spin-polarised): from 24 s (24 atoms, 96 k-points, light settings) to 58 s (24 atoms, 288 k-points) on 16 vCPUs (AMD EPYC), summing to 5.4 min.", "r²SCAN relaxation, 2 runs (spin-polarised): 26 s (12 atoms, 270 k-points, 5 steps) and 99 s (24 atoms, 288 k-points, 4 steps) on 16 vCPUs (AMD EPYC).", "r²SCAN single point with band energies (12 atoms, 576 k-points, bands at 244 k-points, spin-polarised): 58 s on 16 vCPUs (AMD EPYC).", "Together these used 2.4 vCPU-hours."]}}